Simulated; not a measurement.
{"formula": "VCrAlC", "space_group": "P-3m1", "property": "Bader charges", "method": {"name": "r²SCAN, with Bader's analysis of the density", "program": "our DFT code", "known_error": "In our tests on over 100 crystals, our DFT code's and VASP's mean charges of an element differed by 0.01 e in the median, and by about 0.3 e at most, in perchlorates, where our DFT code's match a calculation with all the electrons."}, "notes": ["Sites are numbered by element in the order of the structure's list, and are given only where an element's atoms differ by 0.05 e or more.", "A Bader charge is not an oxidation state: in a salt it's usually smaller, and in an alloy it also counts how the atoms share the space.", "Our own script averages the atoms' charges, and gives any maximum of the density on a bond between two like atoms of a non-metal or metalloid to those atoms.", "Electrons between the atoms, as in an electride, count as an atom's unless the density has a maximum there.", "The remaining notes are on the crystal's structure and ground state.", "r²SCAN puts the magnetic metals Cr, Fe and Co too low in energy beside many of their compounds, so one that has been made can seem unstable, most of all where that element is among its competing phases.", "r²SCAN can give a metal moments that are too large, or that the real one lacks, and can choose the wrong order."], "caution": "The crystal's structure or ground state is in some doubt; see the notes after the results.", "values": {"mean_charges_e": {"V": 1.01, "Cr": 0.64, "Al": -0.01, "C": -1.64}, "charges_of_unlike_sites_e": {"C1": -1.76, "C2": -1.53}, "mean_basin_volumes_Å3": {"V": 10.2, "Cr": 11.1, "Al": 15.2, "C": 9.9}}, "structure": {"cell": {"a": 2.867, "c": 13.026}, "sites": [["V", "2d", "1/3", "2/3", 0.0871], ["Cr", "2d", "1/3", "2/3", 0.4162], ["Al", "2d", "1/3", "2/3", 0.7464], ["C", "1a", 0, 0, 0], ["C", "1b", 0, 0, 0.5]], "relaxed_in": "r²SCAN", "starting_structure": "a calculated one from the Materials Project"}, "ground_state": {"method": "r²SCAN", "program": "our DFT code", "energy_above_hull_meV_per_atom": 75, "magnetic_order": "antiferromagnetic"}, "notes_on_the_results": {"notes": ["The remaining notes are on the crystal's structure and ground state.", "In its magnetic order, a distortion strains the crystal by up to 0.4% and shifts atoms by up to 0.03 Å, which is averaged out in the structure that is given."]}, "run_times": {"this_property": ["Our DFT code, r²SCAN single point with Bader charges (16 atoms, 480 k-points, spin-polarised): 46 s on 16 vCPUs (AMD EPYC)."]}}